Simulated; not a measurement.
{"formula": "ScInS2", "space_group": "R-3m", "property": "point defect", "of": {"defect": "In on S's site"}, "method": {"name": "r²SCAN supercell at one k-point, searched from several starting structures in PBEsol, corrected for its size, and set against HSE06's band edges", "program": "VASP 6.6.1, with our DFT code for the band edges and the permittivity, and pydefect 0.10.1 for the correction"}, "notes": ["Charges from +3 to −3 were calculated, in a supercell of 48 atoms whose images lie 10.8 Å apart. There, at one mean-value k-point, away from Γ, VASP relaxed 24 defect structures with PBEsol, and then, with r²SCAN, the best at each charge that the defect held. A relaxation stops, often at its first step in the second functional, once it is predicted to gain under 4 meV more in the first or 8 meV in the second, and that gain is counted. One that runs out of steps may have up to 50 meV left. The size correction (after Kumagai and Oba) uses a static permittivity of 44 to 119 by axis."], "caution": "Some of these results are doubtful; see the notes after them.", "structure": {"cell": {"a": 3.753, "c": 22.289}, "sites": [["Sc", "3a", 0, 0, 0], ["In", "3b", 0, 0, 0.5], ["S", "6c", 0, 0, 0.2691]], "relaxed_in": "r²SCAN", "starting_structure": "a calculated one from the Alexandria database"}, "values": {"host_band_gap_eV": 0.83, "stable_charges": [3, -1, -3], "further_charges_may_be_stable": true, "transition_levels": [{"charges": "+3/-1", "above_valence_band_eV": 0.41, "below_conduction_band_eV": 0.42}, {"charges": "-1/-3", "above_valence_band_eV": 0.71, "below_conduction_band_eV": 0.12}], "formation_energy_with_fermi_level_at_valence_band_top_eV": {"+3": 0.76, "+2": 1.24, "+1": 1.6, "0": 2.11, "-1": 2.41, "-2": 3.17, "-3": 3.84}, "formation_energy_with_fermi_level_in_mid_gap_eV": 2.0, "growth_for_these_energies": {"favours_the_defect": "most", "chemical_potentials_from_elements_at_0_K_eV": {"In": 0.0, "S": -1.41}, "in_equilibrium_with": ["the phases into which the crystal would decompose, in its place", "elemental In", "solid InS (structure by analogy)"]}, "capture_of_a_carrier": {"charge_before": 2, "captures": "hole", "zero_phonon_line_eV": 0.48, "relaxation_energy_eV": 0.38, "mean_phonon_energy_meV": 20, "huang_rhys_factor": 19.0, "classical_barrier_to_nonradiative_capture_eV": 0.01, "emission_peak_if_radiative_eV": null, "emission_width_at_300_K_eV": null}}, "ground_state": {"method": "r²SCAN", "program": "our DFT code", "energy_above_hull_meV_per_atom": 49, "magnetic_order": "none"}, "notes_on_the_results": {"notes": ["Aligned by the mean electrostatic potential, HSE06's valence-band top lies 0.18 eV below r²SCAN's, and its conduction-band bottom 0.04 eV above r²SCAN's, whose gap is 0.62 eV with the supercell's settings. Unless it is said below, a deep level stays put while those edges move, so its depth changes by that edge's shift.", "The level (+3/−1) takes more than one electron at once (negative U), and there the charge +2 lies 0.07 eV higher, +1 lies 0.01 eV higher and 0 lies 0.11 eV higher. The level (−1/−3) takes more than one electron at once, but there the charge −2 lies 0.04 eV higher, so near that a negative U isn't shown.", "At a charge of −3, it has 3 In at 2.81 to 2.85 Å and 3 Sc at 2.98 to 3.02 Å, where S had 3 Sc at 2.60 Å and 3 In at 3.15 Å, and lies 0.6 Å off the site. At a charge of −1, it has 3 In at 2.84 to 2.89 Å and 3 Sc at 3.10 to 3.32 Å, where S had 3 Sc at 2.60 Å and 3 In at 3.15 Å, and lies 0.7 Å off the site. At a charge of +3, it has 3 In at 2.99 to 3.05 Å and 3 Sc at 3.33 to 3.41 Å, where S had 3 Sc at 2.60 Å and 3 In at 3.15 Å, and lies 0.8 Å off the site.", "At a charge of +1 it or the atoms near it can rearrange, but the best such structure that was found misses being stable by 0.01 eV where it comes nearest: it has 3 In at 3.02 to 3.11 Å, 3 Sc at 3.14 to 3.65 Å and 2 S at 3.28 to 3.44 Å, where S had 3 Sc at 2.60 Å and 3 In at 3.15 Å, and lies 1.0 Å off the site, and one In atom has moved 0.8 Å away from the defect's site.", "These energies put the crystal 49 meV per atom above its competing phases of other formulas, so it is taken as level with them, which narrows the chemical potentials' range or fixes them.", "At a charge of +2 the defect can capture a hole from the valence-band top, which frees 0.48 eV. The atoms then move, by 5.9 amu^½ Å in mass-weighted distance, and give 0.38 eV to phonons, so the emission peaks at 0.10 eV. Of that relaxation, 0.16 eV is the correction for the cell's size, mostly for the ions' polarisation beyond it. The motion and its forces are only those within the cell. By the forces that set off that motion, the phonons' mean energy is 20 meV, and so the Huang–Rhys factor is 19. That makes the band 0.21 eV wide at half its height in the cold, and 0.34 eV at 300 K. The two states' parabolas cross 0.01 eV up, which is the classical barrier to capture without light. Any error in HSE06's gap passes into these energies. This capture is at the level (+3/+2), 0.48 eV above the valence-band top and 0.35 eV below the conduction-band bottom. That isn't among the levels above, since the state at a charge of +2 misses being stable by 0.07 eV where it comes nearest. In that state, with one unpaired electron and 51% of the atoms' spin on two In and one Sc, it has 3 In at 2.96 to 3.10 Å, 3 Sc at 3.15 to 3.40 Å and 1 S at 3.59 Å, where S had 3 Sc at 2.60 Å, 3 In at 3.15 Å and 1 S at 3.75 Å, and lies 0.8 Å off the site. Stiff modes rule the phonons' mean energy, so the Huang–Rhys factor is a lower bound. By these energies so much of what the capture frees goes to phonons that it would hardly give light, so its peak and width are only for information. In our tests in GaN, this method's emission peaks were 0.15 to 0.9 eV too low.", "That near the conduction-band bottom, and at so high a charge, (−1/−3) may not lie in the gap at all, given the error of the correction for the cell's size. Not every starting structure settled in the search for a distortion that traps a hole at a charge of −3, so a lower state at a charge of −2 may have been missed.", "No charge more positive than +3 was calculated, though it may reach one, so a level may be missing, and the formation energy too high. Only the nearest neighbours are listed, so longer bonds may be left out.", "The remaining notes are on the crystal's structure and ground state.", "Another structure of this formula, one built by analogy with a form of TlScS₂, in space group P6_3/mmc, lies 7 meV per atom below the crystal.", "At its size, the gap in r²SCAN is typically 20 to 40% too narrow, by our tests, and can be under half the real one."], "on_the_method": {"known_error": "This sort of defect wasn't checked systematically, but donors' levels deeper than 0.1 eV were 0.4 eV from measured ones on average, and anion vacancies' 0.6 eV; formation energies were 0.5 eV off for Schottky and Frenkel pairs, nearly all in halides, and a like calculation of neutral oxygen vacancies was 0.8 eV off."}}, "run_times": {"this_property": ["Our DFT code, r²SCAN single point, 2 runs (4 atoms): 4 s (100 k-points) and 4 s (400 k-points) on 4 vCPUs (Intel Xeon).", "Our DFT code, HSE06 single point with band energies (4 atoms, 196 k-points, bands at 2 k-points): 23 s on 16 vCPUs (Intel Xeon).", "Our DFT code, r²SCAN single point with band energies (4 atoms, 256 k-points, bands at 4 k-points): 4 s on 4 vCPUs (Intel Xeon).", "Our DFT code, r²SCAN DFPT Γ-point phonons, permittivity and Born charges with their ground state (4 atoms, 196 k-points, further k-points of its own for the field's response): 45 s on 4 vCPUs (Intel Xeon).", "Our DFT code, r²SCAN DFPT Γ-point phonons with their ground state (4 atoms, 722 k-points): 26 s on 16 vCPUs (Intel Xeon).", "pydefect, finite-size charge corrections, 30 runs: 2 to 4 s each on 4 vCPUs, summing to 67 s.", "Its runs, timed or not, include those on the perfect crystal, and any on an element, but not those behind its hull of competing phases."]}}